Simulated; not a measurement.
{"material": "A free film of polar orthorhombic (Pca2₁) Hf0.5Zr0.5O2 with (001) faces, 6 layers of cations thick, in a 1×2 cell, at its crystal's own lattice, with 2 × (OH⁻ added on the polarisation's positive face and H⁺ added on its negative one) in the cell, doped with 1 × (1 La for Hf and 1 F for O) in the cell", "series": ["A free film of polar orthorhombic (Pca2₁) Hf0.5Zr0.5O2 with (001) faces, 6 layers of cations thick, in a 1×2 cell, at its crystal's own lattice, with 2 × (OH⁻ added on the polarisation's positive face and H⁺ added on its negative one) in the cell, doped with 1 × (a dopant's neutral group) in the cell. What changes is the dopant.", "A free film of a compound in the phase polar orthorhombic (Pca2₁) with (001) faces, 6 layers of cations thick, in a 1×2 cell, at its crystal's own lattice, with 2 × (OH⁻ added on the polarisation's positive face and H⁺ added on its negative one) in the cell, doped with 1 × (1 La for the host's cation and 1 F for O) in the cell. What changes is the compound.", "A free film of Hf0.5Zr0.5O2, 6 layers of cations thick, with 4 in each, at its crystal's own lattice, doped with 1 × (1 La for Hf and 1 F for O) in the cell. What changes is the phase and its face."], "method": "Plane-wave PAW DFT in VASP 6.6.1, with static nuclei and a 600 eV cutoff, on a neutral periodic film of Zr12Hf11LaO49H4F with 14 Å of vacuum and a dipole correction. It was cut from the crystal's r²SCAN+rVV10 structure (indexed on a cell of 5.249, 5.038 and 5.061 Å at 90.0°, 90.0° and 90.0°), with a face of 5.038 × 10.498 Å at 90.0°. Hf and Zr fill alternate planes, which cross the film. Energies are on a 2×1 k-mesh that is shifted off Γ. Levels are on a 2×1 one with Γ, which can miss a band's edge, and so are HSE06's energies, as differences from r²SCAN+rVV10's. One-shot HSE06 is HSE06's energy and levels on r²SCAN+rVV10's orbitals, without self-consistency. There is no vibrational energy, substrate or electrode. The cell has 24 cation sites, 4 in each layer, so the dopants aren't dilute. At each depth the learned potential PET-MAD, with an electrostatic term of ours, searched their sites and surroundings, from the undoped film's r²SCAN+rVV10 structure. The dopants stay in the named layers of cations, or for an anion beside them, and anything that only balances their charge may lie about a layer further. The middle is only 2 layers under a face's, so it isn't the bulk. It is both central layers, which dopants may share, so the sign of the vacuum's step there can depend on which the search took. The faces' water and hydroxyls start as in the undoped film. Their protons may move, and their O may be replaced or taken, but they weren't otherwise searched again. A vacancy is the undoped film's site that ends empty, so one at an adsorbed water's or hydroxyl's place means that this has filled the vacancy in the lattice. A dopant may also take a Zr's place, and that Zr then takes a nearby Hf's in its layer. r²SCAN+rVV10 relaxed the lowest few, with every atom free and steps from PET-MAD, and the other functionals' values are single points on the lowest that keeps the phase, or failing that the lowest. For the solution energy the undoped film takes up 1 cation of hexagonal La2O3 and 1 HF and gives off 1 cation of monoclinic HfO2 and 0.5 H2O, with molecules as free ones at 0 K. By our own mark, a doped film keeps its phase if the bonds of the half of its cations that lie furthest from the dopants are, as vectors, within 0.16 Å of the undoped film's on average.", "known_errors": ["r²SCAN+rVV10's segregation energies, against 4 estimated from annealed surfaces (Y in ZrO2 and Al2O3, Ca in MgO and Mg in Al2O3): 143% off on average (our mark is 50%), and 3 are too large in size; 4 of 4 have the right sign. This missed our marks. Their trends across dopants, and the solution energies, are unchecked.", "The crystals' ionisation energies in HSE06, one-shot or self-consistent, against 9 from photoemission on oxides and GaN: 7% off on average (our mark is 10%), and 3 are too large in size; the changes between them are 71% off (mark 50%), and 24 of 27 go the right way. This missed our marks.", "A search with twice the effort, from another seed, found a lower form, by over 0.05 eV a cell, in 3 of 35 of the dopants' depths that keep their phase. The largest gain was 1.05 eV a cell, or 70% of their mean solution energy.", "With hydrogen on the faces, the levels depend on which of several nearly tied arrangements is lowest. In 33 of our first 94 watered films with several forms, those within 0.1 eV of each other differed by over 0.5 eV in the vacuum's step, and by up to 1.9 eV, or 30% of an ionisation energy.", "In PBEsol, Quantum ESPRESSO's energies for each area differ from VASP's by 1.1% on average, in 82 of our bare films.", "On average over the 306 of our bare Hf0.5Zr0.5O2 films that had both, one-shot HSE06 differs from self-consistent HSE06 by 0.2% in the energy for each area, +0.05 eV (+0.6%) in the ionisation energy and +0.13 eV (+2.4%) in the gap.", "A dopant's own empty level may be further off. One-shot gaps are wider than self-consistent ones by 10% in TiO2, 32% in CeO2, and within 5% of them in our other compounds that had both.", "A doped film often has several nearly tied forms, and which is lowest can change the vacuum's step by 1 eV, or as much as its whole size."], "doubts": ["Some of these results are doubtful; see the notes after them."], "thickness_at_the_crystal's_density_nm": 1.52, "the_polarisation's_positive_face": "bottom", "segregation_energy_eV_per_La": {"about": "The film's energy with the dopants there, over that with them in its middle.", "in the top layer": {"r²SCAN+rVV10": -2.009, "r²SCAN": -1.916, "PBEsol": -1.784, "LDA": -1.838, "one-shot HSE06": -1.847, "methods_agree_on_the_sign": "yes"}, "in the bottom layer": {"r²SCAN+rVV10": -1.573, "r²SCAN": -1.534, "PBEsol": -1.333, "LDA": -1.258, "one-shot HSE06": -1.388, "methods_agree_on_the_sign": "yes"}}, "about_the_edges": "Against the vacuum beside each face. The film's own edges are its last filled and first empty levels, wherever in the film they lie.", "the_undoped_film's_own_edges_eV": {"r²SCAN+rVV10": {"top": {"ionisation_energy": 5.89, "electron_affinity": 1.69}, "bottom": {"ionisation_energy": 6.86, "electron_affinity": 2.65}, "gap": 4.21}, "one-shot HSE06": {"top": {"ionisation_energy": 6.64, "electron_affinity": 1.31}, "bottom": {"ionisation_energy": 7.61, "electron_affinity": 2.27}, "gap": 5.33}}, "about_the_sites": "Coordinations are Hoppe's effective ones, with their weighted bond lengths, and charges are Bader's.", "with_the_dopants": {"in the top layer": {"search": "PET-MAD relaxed 864 starts, of which 0 left the phase, and r²SCAN+rVV10 relaxed 3. Of PET-MAD's starts, 3 came from the forms that like dopants or hosts take. The others ended +0.04 and +0.08 eV from this one.", "r²SCAN+rVV10_change_in_the_bonds_far_from_them_A": 0.01, "that_change_in_each_layer_from_the_top_A": [0.33, 0.17, 0.05, 0.02, 0.01, 0.0], "solution_energy_eV_per_La": {"r²SCAN+rVV10": -2.832, "r²SCAN": -2.737, "PBEsol": -2.584, "LDA": -2.903, "one-shot HSE06": -2.687, "methods_agree_on_the_sign": "yes"}, "change_from_the_undoped_film_in_the_top's_vacuum_over_the_bottom's_eV": {"r²SCAN+rVV10": -0.02, "r²SCAN": -0.02, "PBEsol": 0.0, "LDA": 0.01}, "the_film's_own_edges_eV": {"r²SCAN+rVV10": {"top": {"ionisation_energy": 5.89, "electron_affinity": 1.68}, "bottom": {"ionisation_energy": 6.86, "electron_affinity": 2.66}, "gap": 4.21}, "one-shot HSE06": {"top": {"ionisation_energy": 6.64, "electron_affinity": 1.23}, "bottom": {"ionisation_energy": 7.62, "electron_affinity": 2.21}, "gap": 5.41}}, "r²SCAN+rVV10_sites": [{"what": "La", "depth_under_the_top_layer_A": -0.34, "coordination": 4.8, "bond_A": 2.372, "bader_charge_e": 2.2}, {"what": "F", "depth_under_the_top_layer_A": -1.46, "distances_to_those_before_A": [2.85], "as": "1 F on 2 cations at 2.45 Å, -0.79 e"}]}, "in the middle": {"search": "PET-MAD relaxed 592 starts, of which 34 left the phase, and r²SCAN+rVV10 relaxed 3. Of PET-MAD's starts, 2 came from the forms that like dopants or hosts take. The others ended +0.00 and +0.06 eV from this one.", "r²SCAN+rVV10_change_in_the_bonds_far_from_them_A": 0.11, "that_change_in_each_layer_from_the_top_A": [0.33, 0.4, 0.22, 0.07, 0.03, 0.02], "solution_energy_eV_per_La": {"r²SCAN+rVV10": -0.823, "r²SCAN": -0.822, "PBEsol": -0.8, "LDA": -1.065, "one-shot HSE06": -0.84, "methods_agree_on_the_sign": "yes"}, "change_from_the_undoped_film_in_the_top's_vacuum_over_the_bottom's_eV": {"r²SCAN+rVV10": -0.35, "r²SCAN": -0.35, "PBEsol": -0.33, "LDA": -0.33}, "the_film's_own_edges_eV": {"r²SCAN+rVV10": {"top": {"ionisation_energy": 5.49, "electron_affinity": 1.75}, "bottom": {"ionisation_energy": 6.8, "electron_affinity": 3.06}, "gap": 3.73}, "one-shot HSE06": {"top": {"ionisation_energy": 6.24, "electron_affinity": 1.36}, "bottom": {"ionisation_energy": 7.55, "electron_affinity": 2.67}, "gap": 4.88}}, "r²SCAN+rVV10_sites": [{"what": "La", "depth_under_the_top_layer_A": 5.07, "coordination": 7.7, "bond_A": 2.422, "bader_charge_e": 2.17}, {"what": "F", "depth_under_the_top_layer_A": 3.9, "distances_to_those_before_A": [2.56], "as": "1 F on 3 cations at 2.31 Å, -0.80 e"}]}, "in the bottom layer": {"search": "PET-MAD relaxed 888 starts, of which 0 left the phase, and r²SCAN+rVV10 relaxed 3. Of PET-MAD's starts, 1 came from the forms that like dopants or hosts take. The others ended +0.02 and +0.04 eV from this one.", "r²SCAN+rVV10_change_in_the_bonds_far_from_them_A": 0.01, "that_change_in_each_layer_from_the_top_A": [0.0, 0.0, 0.02, 0.04, 0.14, 0.27], "solution_energy_eV_per_La": {"r²SCAN+rVV10": -2.397, "r²SCAN": -2.356, "PBEsol": -2.133, "LDA": -2.323, "one-shot HSE06": -2.228, "methods_agree_on_the_sign": "yes"}, "change_from_the_undoped_film_in_the_top's_vacuum_over_the_bottom's_eV": {"r²SCAN+rVV10": -0.11, "r²SCAN": -0.12, "PBEsol": -0.11, "LDA": -0.1}, "the_film's_own_edges_eV": {"r²SCAN+rVV10": {"top": {"ionisation_energy": 5.74, "electron_affinity": 1.68}, "bottom": {"ionisation_energy": 6.82, "electron_affinity": 2.76}, "gap": 4.06}, "one-shot HSE06": {"top": {"ionisation_energy": 6.49, "electron_affinity": 1.31}, "bottom": {"ionisation_energy": 7.57, "electron_affinity": 2.39}, "gap": 5.18}}, "r²SCAN+rVV10_sites": [{"what": "La", "depth_under_the_top_layer_A": 12.83, "coordination": 5.2, "bond_A": 2.406, "bader_charge_e": 2.19}, {"what": "F", "depth_under_the_top_layer_A": 13.66, "distances_to_those_before_A": [2.65], "as": "1 F on 3 cations at 2.55 Å, -0.80 e"}]}}, "r²SCAN+rVV10_structure_with_the_dopants_in_the_top_layer": {"cell_A": [[5.038, 0.0, 0.0], [-0.003, 10.498, 0.0], [0.0, 0.0, 30.5]], "fractional_positions": {"H": "0.5365 0.0662 0.7701; 0.4760 0.6238 0.7680; 0.6802 0.4585 0.2421; 0.2902 0.1826 0.2299", "O": "0.6022 0.1258 0.7486; 0.4356 0.6063 0.7378; 0.5138 0.8787 0.7360; 0.9274 0.6875 0.6798; 0.0686 0.9301 0.6777; 0.9145 0.1755 0.6769; 0.0778 0.4408 0.6726; 0.5523 0.3744 0.6596; 0.4505 0.1106 0.6586; 0.4613 0.6226 0.6547; 0.5424 0.8684 0.6528; 0.0747 0.3139 0.5938; 0.9299 0.5652 0.5933; 0.0815 0.8156 0.5931; 0.9246 0.0636 0.5929; 0.4586 0.1309 0.5750; 0.5449 0.3820 0.5749; 0.4624 0.6310 0.5723; 0.5417 0.8830 0.5721; 0.0782 0.4380 0.5119; 0.9215 0.1857 0.5115; 0.9229 0.6851 0.5110; 0.0741 0.9358 0.5100; 0.5431 0.3690 0.4918; 0.4561 0.1163 0.4914; 0.4621 0.6180 0.4896; 0.5450 0.8697 0.4892; 0.0818 0.3131 0.4324; 0.0943 0.8096 0.4294; 0.9220 0.0613 0.4289; 0.9202 0.5610 0.4285; 0.5367 0.3834 0.4093; 0.4536 0.1277 0.4089; 0.4589 0.6304 0.4057; 0.5533 0.8815 0.4049; 0.8904 0.2005 0.3539; 0.0827 0.9373 0.3510; 0.9247 0.6887 0.3496; 0.0717 0.4432 0.3493; 0.4274 0.1261 0.3275; 0.5276 0.3701 0.3271; 0.5440 0.8771 0.3194; 0.4636 0.6202 0.3186; 0.8651 0.0576 0.2835; 0.0520 0.3074 0.2715; 0.1173 0.8224 0.2670; 0.9252 0.5728 0.2641; 0.5278 0.4004 0.2436; 0.4149 0.1215 0.2419", "F": "0.8200 0.4065 0.7469", "La": "0.2510 0.2668 0.7101", "Zr": "0.3012 0.7692 0.6961; 0.7447 0.5207 0.6938; 0.7347 0.2323 0.6176; 0.7391 0.7343 0.6122; 0.2671 0.2654 0.5326; 0.2709 0.7668 0.5304; 0.7313 0.2308 0.4495; 0.7428 0.7342 0.4482; 0.2531 0.2664 0.3697; 0.2919 0.7697 0.3648; 0.8006 0.7365 0.2901; 0.6979 0.2344 0.2841", "Hf": "0.7110 0.0042 0.6958; 0.2716 0.4815 0.6146; 0.2652 0.9859 0.6144; 0.7299 0.5150 0.5321; 0.7323 0.0170 0.5317; 0.2644 0.4846 0.4506; 0.2690 0.9822 0.4485; 0.7140 0.5130 0.3670; 0.7294 0.0239 0.3643; 0.2285 0.9960 0.2878; 0.2308 0.4697 0.2866"}}, "notes_on_the_results": {"doubts": ["A triplet of the film with the dopants in the middle was tried, and didn't converge.", "With the host's own atoms put back, the film with the dopants in the middle relaxes in PET-MAD to 0.42 eV over the undoped film, so its values probably include a lasting rearrangement of the host or its protons.", "With the dopants in the middle, the bonds of a face's layer change by 0.33 Å, though the film passes our mark, so the values that count from it include that rearrangement."]}, "run_times": ["a crystal's r²SCAN+rVV10 relaxation in VASP, with steps from PET-MAD, 2 runs (12 atoms): 219 to 473 s each on 16 vCPUs (AMD EPYC).", "a search of the faces with the learned potential PET-MAD, 4 runs (36 to 78 atoms): 232 to 714 s each on 16 vCPUs (AMD EPYC).", "a film's r²SCAN+rVV10 relaxation in VASP, with steps from PET-MAD, 14 runs (78 atoms): 764 to 2,344 s each on 16 vCPUs (AMD EPYC, Intel Xeon).", "a search of the dopants' sites with the learned potential PET-MAD, 16 runs (78 atoms): 202 to 539 s each on 32 vCPUs (AMD EPYC, Intel Xeon).", "a search of the dopants' sites with the learned potential PET-MAD, 3 runs (78 atoms): 32 to 101 s each on 8 vCPUs (AMD EPYC, Intel Xeon).", "a film's single points in VASP, in r²SCAN+rVV10, r²SCAN, PBEsol and the LDA, with Bader's charges by critic2, 4 runs (78 atoms): 1,858 to 3,562 s each on 16 vCPUs (AMD EPYC, Intel Xeon).", "a film's r²SCAN+rVV10 single point in VASP, as a triplet, 3 runs (78 atoms): 4,139 to 6,175 s each on 16 vCPUs (AMD EPYC, Intel Xeon).", "a film's one-shot HSE06 single point in VASP, after one in r²SCAN+rVV10, 4 runs (78 atoms): 653 to 1,465 s each on 32 vCPUs (AMD EPYC, Intel Xeon).", "a crystal's single points in VASP, in r²SCAN+rVV10, r²SCAN, PBEsol and the LDA, with Bader's charges by critic2, 2 runs (5 to 24 atoms): 186 to 470 s each on 8 vCPUs (AMD EPYC).", "a crystal's one-shot HSE06 single point in VASP, after one in r²SCAN+rVV10 (24 atoms): 182 s on 16 vCPUs (AMD EPYC).", "a crystal's r²SCAN+rVV10 relaxation in VASP, with steps from PET-MAD (5 atoms): 461 s on 8 vCPUs (AMD EPYC).", "a crystal's one-shot HSE06 single point in VASP, after one in r²SCAN+rVV10, 2 runs (5 to 12 atoms): 135 to 155 s each on 8 vCPUs (AMD EPYC).", "a crystal's single points in VASP, in r²SCAN+rVV10, r²SCAN, PBEsol and the LDA, with Bader's charges by critic2 (12 atoms): 176 s on 16 vCPUs (AMD EPYC).", "a molecule's r²SCAN+rVV10 relaxation in VASP, and its single points in the other functionals, 2 runs (2 to 3 atoms): 457 to 496 s each on 16 vCPUs (AMD EPYC).", "a film's single point in VASP, as a triplet, with no result: 7,187 s on 16 vCPUs (AMD EPYC)."]}